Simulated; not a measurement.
{"fragment": "HI", "formula": "HI", "covered_by": "PF3*, 3 in the cell, or 3.0 a nm²", "face": "Rh(111)", "about": "Part of a network of reactions for the thermal atomic layer deposition of Rh on itself. The slab was cut from the crystal at rev-vdW-DF2's lattice (a = 3.811 Å), and is 6.6 Å thick, with its lowest 50% of atoms held. In rev-vdW-DF2's tests of this slab with Cl, CO and an adatom, a finer k-mesh than the energies' moved an energy of adsorption by up to 0.01 eV (0.6%), a wider cell (where the site was the same) by 0.04 eV (2.1%), and more held layers by 0.06 eV (3.0%), where the percentages are of those energies' mean size. The clean slab has no moment in rev-vdW-DF2, but r²SCAN+rVV10 has a magnetic state that is 3 meV an atom lower, which isn't used.", "method": "Plane-wave PAW DFT in our DFT code. rev-vdW-DF2 made the structures and vibrations, from starts that learned potentials proposed, and r²SCAN+rVV10, optB88-vdW and RPBE are single points on those structures. optB88-vdW is close kin to rev-vdW-DF2, so their agreement shows little. RPBE has no dispersion, so it binds large fragments too weakly, to the slab and to each other. A star marks what is adsorbed. Energies are electronic, with no zero-point energy unless they say so. PET-MAD ran with D3 dispersion. The slab is Rh64, with its lowest 32 atoms held, in a cell of 1.01 nm² by 22.5 Å, with a dipole correction. Its k-mesh is 2×2 shifted for structures and 3×3 shifted for energies, which are extrapolated from a Gaussian smearing of 0.2 eV. Each energy had a search for lower electronic states. rev-vdW-DF2's also tested for a magnet, and the other methods have spin only where it found one. In a bond or a structure the slab's atoms are marked (s) and the layer's (l), and z is from the slab's highest atom under the layer alone. Atoms count as bonded within 1.22 times the sum of their covalent radii plus 0.1 Å, and hollows of different stacking aren't told apart. Wavenumbers are with the slab held still, so by the reduced mass the stretch of a bond to one of its atoms is too low, by up to about half where that atom is much the lighter. The layer is held still too, so the stretch of a heavy atom's bond to one of its light atoms can be several times too low. The layer's copies are spectators, and whatever the equation names is added to them. Every structure has that same count, which stay whole on the slab but are arranged anew, and its energy is taken against the layer alone, as its own search arranged it, which needn't be the lowest way. What is added can squeeze the spectators into the rest of a small cell, which can cost more than on a wide face at this coverage. Only a metal atom that is added, bare or in a complex, may bond to spectators, and not if one of its ligands is their like. Any other bond to one counts as another species, and so as another step. Whether such a layer would form, or last at a process's temperature, isn't tested here.", "the_layer_alone_in_rev-vdW-DF2": {"copies_by_their_bonds": {"P to 1 Rh": 3}}, "known_errors": ["Against 9 binding energies of H, O and small molecules on Ru, Rh and Ir, derived from measurements, the mean absolute error was 0.33 eV (29% of the mean size) in rev-vdW-DF2, 0.49 (43%) in r²SCAN+rVV10, 0.33 (29%) in optB88-vdW and 0.29 (25%) in RPBE. In rev-vdW-DF2, all of them were too strong. RPBE's error is mostly that of NH₃ and two alkanes, which it binds too weakly or not at all. In rev-vdW-DF2, 7 differences between them of over 0.2 eV (0.61 on average) were 25% off, and 100% had the right sign. So rev-vdW-DF2 missed our pass mark (0.2 eV and 25%, with differences under 50% off and 85% right in sign). Trends between faces are barely tested. No measured case had a halogen, a precursor or a large ligand, or was on Mo or a compound.", "That check is of clean faces. Among spectators only two values were checked, water's binding among O on Ru and CO's barrier to burning among O on Rh (with 0.44 of a layer, against the measured 0.5), and the mean absolute error was 0.18 eV (20% of the mean size) in rev-vdW-DF2, 0.33 (37%) in r²SCAN+rVV10, 0.18 (21%) in optB88-vdW and 0.27 (30%) in RPBE. These are too few for a pass.", "A lower arrangement may exist. A fragment that is no step's reactant has seldom had such a start.", "Of 161 random states and tops on covered faces, a search twice as long from another seed found one lower by over 0.1 eV for 29 (18%), by 1.12 eV at most, and only a higher one for 25. It found one for 1 of the 2 that had none.", "In 14 random cases with no spin in the narrower cells, VASP's r²SCAN+rVV10 gave the saddles' heights over their two ends within 0.008 eV of this program's on average (1.0% of their mean size), and 0.04 eV at worst."], "search": "The learned potential PET-MAD relaxed 72 starts, and then 32 changes to the lowest. One more had DFT's state on the clean face, held while the spectators settled. Some were set aside, as it broke up (49 starts). Another learned potential relaxed the lowest again. DFT relaxed 6 of the proposed structures.", "reaction": "HI(g) → HI*", "its_energy_eV": {"covered": {"rev-vdW-DF2": -0.9, "r²SCAN+rVV10": -1.06, "optB88-vdW": -0.89, "RPBE": -0.05, "range": "1.01 eV, 139% of their mean size (0.17 eV without RPBE)", "signs": "agree"}}, "in_rev-vdW-DF2": {"bonded": "I to 3 Rh", "bonds_to_the_slab_Å": {"I1–Rh(s)": [2.65, 2.72, 3.19]}, "own_bonds_Å": {"I1–H2": 1.69}, "bader_charge_e": 0.29, "bader_charges_e": {"I1": 0.33, "H2": -0.04}, "work_function_eV": {"the_layer_alone": 5.61, "with_it": 5.12}, "wavenumbers_cm-1": "42 56 99 290 328 1854", "to_the_nearest_spectators_Å": ["H2–F(l) 2.41", "I1–F(l) 3.50", "I1–P(l) 4.23"], "structure_Å": "I1 0.00 0.00 2.17; H2 0.05 1.60 2.71; Rh(s) -0.08 -2.14 -0.19; Rh(s) -1.44 0.23 -0.12; Rh(s) 1.29 0.23 -0.13; F(l) -0.96 3.76 3.00; F(l) -0.90 -3.28 2.97; P(l) -4.22 0.22 2.13"}, "notes": ["So that value says nothing of the layer's effect, and isn't given."], "run_times": ["a search for a fragment's layers with the learned potential PET-MAD (96 atoms): 1,648 s on 16 vCPUs (AMD EPYC).", "anneals by molecular dynamics, and relaxations with a learned potential, and not DFT (76 atoms): 96 s on one shared H100.", "relaxations with a learned potential, and not DFT, 2 runs (76 to 78 atoms): 1 to 2 s each on one shared H100.", "rev-vdW-DF2 relaxation of a slab in our DFT code, 10 runs (76 to 78 atoms): 60 to 283 s each on 16 vCPUs (AMD EPYC, Intel Xeon).", "rev-vdW-DF2 single point on a slab in our DFT code, with a search for lower electronic states, 4 runs (76 to 78 atoms): 48 to 629 s each on 16 vCPUs (AMD EPYC, Intel Xeon).", "a search for a fragment's poses with the learned potential PET-MAD (66 atoms): 242 s on 16 vCPUs (AMD EPYC).", "a search for a fragment's poses among spectators with the learned potential PET-MAD (78 atoms): 508 s on 16 vCPUs (AMD EPYC).", "a search for spectators' places around a held fragment with the learned potential PET-MAD (78 atoms): 103 s on 16 vCPUs (AMD EPYC).", "r²SCAN+rVV10 single point on a slab in our DFT code, with a search for lower electronic states, 2 runs (76 to 78 atoms): 117 to 135 s each on 16 vCPUs (AMD EPYC).", "optB88-vdW single point on a slab in our DFT code, with a search for lower electronic states, 2 runs (76 to 78 atoms): 39 to 96 s each on 16 vCPUs (AMD EPYC, Intel Xeon).", "RPBE single point on a slab in our DFT code, with a search for lower electronic states, 2 runs (76 to 78 atoms): 44 to 45 s each on 16 vCPUs (AMD EPYC).", "rev-vdW-DF2 force constants of an adsorbate by finite differences in our DFT code (78 atoms): 313 s on 16 vCPUs (Intel Xeon)."]}